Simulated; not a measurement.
{"formula": "Mg4P6N12Se", "space_group": "I-43m", "property": "refractive index and optical absorption", "method": {"name": "r²SCAN by independent particles, moved to HSE06's gap, without excitons, local fields, phonons or spin–orbit coupling", "program": "dft", "known_error": "In our tests on 54 crystals with direct gaps over 1.2 eV, it missed the refractive index measured below the gap by 3% on average, while Abbe numbers were about a quarter too high, and absorption near the edge was often only half the measured."}, "notes": ["The onsets share the error of HSE06's gap. In our tests on 19 crystals other than halides to which it gave over 6 eV, HSE06 missed the measured gap, mostly an edge of absorption, by 0.65 eV on average, and was usually too narrow.", "The remaining notes are on the crystal's structure and ground state.", "The gap in r²SCAN is typically 20 to 30% too narrow, by our tests."], "structure": {"cell": {"a": 8.331}, "sites": [["Mg", "8c", 0.177, 0.177, 0.177], ["P", "12d", 0.25, 0.5, 0], ["N", "24g", 0.1436, 0.1436, 0.4202], ["Se", "2a", 0, 0, 0]], "relaxed_in": "r²SCAN", "starting_structure": "a guess, made by putting other elements into another crystal's structure, and relaxing or resizing it with learned potentials"}, "values": {"refractive_index_at_long_wavelengths": 1.92, "electronic_permittivity": 3.67, "refractive_index_at_589_nm": 1.95, "abbe_number": 45, "onset_of_direct_absorption_at_1_per_μm_eV": 6.49, "onset_above_band_gap_eV": 0.19, "onset_of_direct_absorption_at_10_per_μm_eV": 7.03, "direct_absorption_at_589_nm_per_μm": 0, "efficiency_of_an_ideal_solar_cell_0.5_μm_thick_by_direct_absorption_percent": 0.0}, "ground_state": {"method": "r²SCAN", "program": "dft", "energy_above_hull_meV_per_atom": 0, "magnetic_order": "none"}, "notes_on_the_results": {"notes": ["Every transition is moved up by 0.75 eV, which makes the least direct gap 6.30 eV, as in HSE06. That is also its band gap.", "The transition across r²SCAN's least direct gap, at Γ, is allowed: its Kane energy 2|p|²/m is 1.66 eV, as a mean over polarisations. That is summed over the 3 transitions within about 0.03 eV of the lowest.", "Up to 13 eV, the mean ε₂, smoothed, has peaks of 6.8 at 8.5 eV, 6.9 at 9.5 eV and 4.1 at 12.6 eV."]}, "run_times": {"this_property": ["HSE06 single point with band energies (23 atoms, 3×3×3 k-mesh, bands at 3 k-points): 19 s on 16 vCPUs (AMD EPYC).", "r²SCAN single point with independent-particle optics, 2 runs (23 atoms, 4×4×4 k-mesh): 13 s (1 k-point for the optics, 46 empty bands) and 2.6 min (69 empty bands) on 4 vCPUs (AMD EPYC).", "Together these used 16 vCPU-minutes."]}}